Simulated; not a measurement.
{"formula": "BaAu10In", "space_group": "Pmmm", "property": "relaxed structure and formation energy", "method": {"name": "r²SCAN", "program": "dft", "known_error": "On alloys and other crystals with few anions or none in our tests, it missed measured formation enthalpies by 0.05 eV per atom and volumes by 1.5% on average. Its competing phases and elements may have used any of our builds. Put on one zero, their energies agreed within 0.13 meV per atom in nine of ten, but about one magnetic run in fifty ended in another state."}, "notes": ["A learned potential took the relaxation's first steps, and DFT finished it. No distortion of lower symmetry was looked for, except any that an order of spins or orbitals brings, so the crystal may be unstable against one.", "The values with spin–orbit coupling rest on a further run, with no atom moved. All the others leave it out.", "The hull is built from a list of measured and predicted phases of these elements, in the same method. Most of those were relaxed by a learned potential and then loosely by DFT, which in a few left the potential's cell as it was.", "In our tests the cohesive energies of 22 transition metals missed by 0.4 eV per atom on average, and a compound carries its elements' errors in proportion.", "The states at the Fermi level are averaged over about 0.1 eV.", "A label such as Au1 counts that element's sites, in the structure's order.", "The formation energy is relative to bcc Ba, fcc Au and tetragonal In.", "Our list of phases has no other structure of this formula, so none was compared."], "structure": {"cell": {"a": 4.689, "b": 5.631, "c": 9.727}, "sites": [["Ba", "1a", 0, 0, 0], ["Au", "1d", 0.5, 0, 0.5], ["Au", "1f", 0.5, 0.5, 0], ["Au", "2q", 0, 0, 0.3459], ["Au", "2r", 0, 0.5, 0.2031], ["Au", "4v", 0.5, 0.2442, 0.2447], ["In", "1g", 0, 0.5, 0.5]], "relaxed_in": "r²SCAN", "before_relaxation": {"source": "a calculated one from the Alexandria database", "space_group": "Pmmm", "cell": {"a": 4.682, "b": 5.751, "c": 9.867}, "sites": [["Ba", "1a", 0, 0, 0], ["Au", "1d", 0.5, 0, 0.5], ["Au", "1f", 0.5, 0.5, 0], ["Au", "2q", 0, 0, 0.3451], ["Au", "2r", 0, 0.5, 0.1994], ["Au", "4v", 0.5, 0.2436, 0.2445], ["In", "1g", 0, 0.5, 0.5]]}}, "values": {"formation_energy_eV_per_atom": -0.256, "energy_above_hull_meV_per_atom": 38, "cohesive_energy_eV_per_atom": 3.48, "band_gap_eV": 0.0, "states_at_fermi_level_per_eV_per_atom": 0.35, "unenhanced_sommerfeld_coefficient_mJ_per_K2_per_mol_of_atoms": 0.82, "density_g_per_cm3": 14.37, "volume_Å3_per_atom": 21.4, "magnetic_order": "none", "formation_energy_with_spin_orbit_eV_per_atom": -0.257, "band_gap_with_spin_orbit_eV": 0.0, "states_at_fermi_level_with_spin_orbit_per_eV_per_atom": 0.35, "dimensions_of_bonding": 3, "is_polar": false, "nearest_neighbours_Å": {"Au–Au": 2.75, "Au–In": 2.89, "Ba–Au": 3.36}, "neighbours": {"Ba": "18 Au at 3.36 to 3.66 Å", "Au1": "8 Au (4 at 2.78 and 4 at 2.84 Å) and 4 In at 3.66 Å [distorted icosahedron]", "Au2": "8 Au (4 at 2.78 and 4 at 3.07 Å) and 4 Ba at 3.66 Å", "Au3": "9 Au at 2.78 to 3.14 Å, 2 In at 3.19 Å and 1 Ba at 3.36 Å", "Au4": "8 Au (4 at 2.78, 2 at 3.07 and 2 at 3.14 Å), 1 In at 2.89 Å and 2 Ba at 3.44 Å", "Au5": "8 Au at 2.75 to 2.89 Å and 2 Ba at 3.61 Å", "In": "18 Au (6 at 2.89 to 3.19 and 12 at 3.66 to 3.71 Å)"}, "lowest_mixture_of_other_formulas": [{"formula": "Ba2Au17", "space_group": "R-3m", "share_of_atoms": 0.704, "formation_energy_eV_per_atom": -0.313, "structure_is_from": "Alexandria"}, {"formula": "AuIn", "space_group": "Cmcm", "share_of_atoms": 0.167, "formation_energy_eV_per_atom": -0.28, "structure_is_from": "our own calculations"}, {"formula": "BaAu13", "space_group": "Fm-3c", "share_of_atoms": 0.13, "formation_energy_eV_per_atom": -0.215, "structure_is_by_analogy": true}], "energy_above_that_mixture_meV_per_atom": 38}, "notes_on_the_results": {"notes": ["The relaxed crystal is itself among the listed phases, one from Alexandria.", "No lower state came from starting with parallel spins."]}, "run_times": {"relaxation_and_ground_state": ["The learned potential PET-MAD, first guess at the structure, which DFT may not use (12 atoms): 19 s on 4 vCPUs (AMD EPYC).", "r²SCAN single point, 4 runs (12 atoms): from 15 s (36 k-points, spin-polarised) to 33 s (120 k-points, spin-polarised, light settings) on 4 vCPUs, summing to 97 s.", "r²SCAN single point (12 atoms, 378 k-points): 13 s on 16 vCPUs (AMD EPYC).", "r²SCAN relaxation, 2 runs (12 atoms, 5 steps): 13 s (144 k-points) and 19 s (378 k-points) on 16 vCPUs (AMD EPYC).", "r²SCAN single point with band energies (12 atoms, 180 k-points, bands at 170 k-points): 15 s on 16 vCPUs (AMD EPYC).", "r²SCAN single point with density of states (12 atoms, 90 k-points, 720-point k-mesh for the density of states): 24 s on 16 vCPUs (Intel Xeon).", "r²SCAN+SOC single point with density of states (12 atoms, 90 k-points, 720-point k-mesh for the density of states): 95 s on 16 vCPUs (AMD EPYC).", "Together these used 55 vCPU-minutes."]}}